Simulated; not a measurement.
{"formula": "Sr3Pd4Sn2", "space_group": "C2/m", "property": "electric field gradients and quadrupole couplings", "method": {"name": "r²SCAN", "program": "our DFT code", "known_error": "In our tests on 74 crystals, 83 quadrupole couplings of various elements lay typically 10% from the measured ones, and within 25% four times in five, though small ones can be far off."}, "notes": ["The gradients are for atoms at rest. Vzz is the tensor's principal value of largest size. A coupling is the size of eQVzz/h, for the isotope's tabulated quadrupole moment Q (Stone, IAEA, INDC(NDS)-0833, 2021). A site's number counts its element's sites in the structure's order.", "Spin–orbit coupling is left out, which can move the gradients at and beside Sn. In our tests it moved some heavy elements' by next to nothing, and Bi's in Bi₂Se₃ by over half."], "caution": "Some of these results are doubtful; see the notes after them.", "values": {"sites": {"Sr1": {"Vzz_1e21_V_per_m2": -7.39, "asymmetry": 0.52, "isotope": "87Sr", "quadrupole_coupling_size_MHz": 54.5, "highest_NQR_line_MHz": 8.89}, "Sr2": {"Vzz_1e21_V_per_m2": -4.92, "asymmetry": 0.81, "isotope": "87Sr", "quadrupole_coupling_size_MHz": 36.3, "highest_NQR_line_MHz": 5.71}, "Pd1": {"Vzz_1e21_V_per_m2": 11.0, "asymmetry": 0.76, "Vzz_axis": "at 89° to its shortest bond (to Sn)", "isotope": "105Pd", "quadrupole_coupling_size_MHz": 176, "highest_NQR_line_MHz": 48.4}, "Pd2": {"Vzz_1e21_V_per_m2": 9.44, "asymmetry": 0.2, "Vzz_axis": "at 81° to its shortest bond (to Sn)", "isotope": "105Pd", "quadrupole_coupling_size_MHz": 151, "highest_NQR_line_MHz": 44.9}, "Sn": {"Vzz_1e21_V_per_m2": 9.5, "asymmetry": 0.14}}}, "structure": {"cell": {"a": 11.07, "b": 4.604, "c": 8.974, "beta": 99.83}, "sites": [["Sr", "2a", 0, 0, 0], ["Sr", "4i", 0.3758, 0, 0.6155], ["Pd", "4i", 0.0873, 0, 0.6361], ["Pd", "4i", 0.2657, 0, 0.9144], ["Sn", "4i", 0.3202, 0, 0.2195]], "relaxed_in": "r²SCAN", "starting_structure": "a calculated one from the Open Quantum Materials Database"}, "ground_state": {"method": "r²SCAN", "program": "our DFT code", "energy_above_hull_meV_per_atom": 17, "magnetic_order": "none"}, "notes_on_the_results": {"notes": ["By Löwdin's projections, Pd1's d orbitals hold 9.41 electrons, and dxy + dx²−y² − (dxz + dyz)/2 − dz² is −0.10, with z along the axis of Vzz; Pd2's d orbitals hold 9.39 electrons, and dxy + dx²−y² − (dxz + dyz)/2 − dz² is −0.12, with z along the axis of Vzz. These counts move charge from anions to cations, so they compare only between sites with like neighbours, and to about 0.03 electron. A positive imbalance makes Vzz more positive, but uneven p orbitals, which aren't counted, often outweigh it.", "The gradient at Pd1 and Pd2 is what is left of large parts that cancel. In our repeats of gradients over 0.3 × 10²¹ V/m² that passed our other checks, our DFT code's and VASP's sizes differed by over a quarter at 3 of 36 sites of Pd and 12 of 55 of Pt.", "At Sr1, Sr2 and Sn, a coarser mesh of k-points may change the gradient by up to a quarter, or by 0.04 × 10²¹ V/m² where it is small.", "Where the asymmetry is near 1, Vzz's sign and axis say little."]}, "run_times": {"this_property": ["Our DFT code, r²SCAN single point with electric field gradients, 2 runs (9 atoms): 24 s (972 k-points) and 43 s (1,920 k-points) on 16 vCPUs (AMD EPYC).", "Our DFT code, r²SCAN single point (9 atoms, 450 k-points): 18 s on 16 vCPUs (AMD EPYC).", "Together these used 23 vCPU-minutes."]}}